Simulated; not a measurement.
{"formula": "Ba5Cu2S6", "space_group": "Pbam", "property": "orbital make-up of the electronic states", "method": {"name": "r²SCAN+rVV10, with Löwdin's projections of the states", "program": "our DFT code", "known_error": "In our tests on 61 crystals, our DFT code and VASP agreed within 0.05 eV on a centre and 1 point on a share nine times in ten, but another choice of orbitals often changes a share by 10 to 60% of itself, and typically moves a centre by 0.1 eV, or by 0.3 for an early metal's d and 0.7 for a metal's p."}, "notes": ["Our DFT code projects the states on free atoms' orbitals, made orthogonal by Löwdin's method, and our own script averages over energy, so counts and shares are approximate.", "A shell's centre is the mean energy of the middle 80% of its filled states, over all its element's atoms, and its marks are the means around their 10% and 90% points. Its count includes its share of the bonds, so a formally empty shell has one too.", "Energies are from the valence-band top, and states are counted down to −12 eV, or −17 for Ba 5p and S 3p. A shell may have gaps between its marks, so its centre is a mean and needn't be a level. Weight in a distant band can pull a mark far out, and the centre too.", "The shares of the highest filled and the lowest empty state are means over any states that are degenerate with them. Those within 0.3 eV can differ, since a flatter band nearby can outweigh that state.", "The rest of the states lies in shells that aren't named, such as most elements' outer s, or in no orbital, as between the atoms. Most metals' empty p shells aren't projected on, so their neighbours' counts and shares take in part of that weight.", "The empty d shell of Ba is projected on for the shares, and not for the counts.", "The d shell of Ba is wide enough to take in part of the neighbours' states, so its weight in the filled states can be too high.", "These states are calculated without spin–orbit coupling, which would split Ba 5p.", "The remaining notes are on the crystal's structure and ground state.", "r²SCAN+rVV10 puts Cu's and Ag's filled d levels too high, so such a compound's gap is typically 0.6 to 1.1 eV too narrow, and can close."], "values": {"filled_shells": {"Ba 5p": {"electrons_per_atom": 6.0, "centre_eV": -13.15, "lower_mark_eV": -13.9, "upper_mark_eV": -11.9}, "Cu 3d": {"electrons_per_atom": 9.8, "centre_eV": -1.89, "lower_mark_eV": -3.4, "upper_mark_eV": -0.7}, "S 3p": {"electrons_per_atom": 5.4, "centre_eV": -2.59, "lower_mark_eV": -4.1, "upper_mark_eV": -1.1}}, "shares_within_0.3_eV_of_the_valence_band_top_percent": {"Cu 3d": 47, "S 3p": 40, "Ba 5d": 7, "the rest": 5}, "shares_within_0.3_eV_of_the_conduction_band_bottom_percent": {"Ba 5d": 85, "S 3p": 3, "Cu 3d": 3, "the rest": 9}, "shares_of_the_highest_filled_state_percent": {"Cu 3d": 46, "S 3p": 45, "Ba 5d": 5, "the rest": 4}, "shares_of_the_lowest_empty_state_percent": {"Ba 5d": 84, "Cu 3d": 4, "S 3p": 1, "the rest": 11}}, "structure": {"cell": {"a": 12.394, "b": 14.407, "c": 4.12}, "sites": [["Ba", "2a", 0, 0, 0], ["Ba", "4g", 0.1384, 0.4494, 0], ["Ba", "4g", 0.151, 0.7459, 0], ["Cu", "4h", 0.0671, 0.2595, 0.5], ["S", "4g", 0.1059, 0.2053, 0], ["S", "4h", 0.0512, 0.6124, 0.5], ["S", "4h", 0.1719, 0.9149, 0.5]], "relaxed_in": "r²SCAN+rVV10", "starting_structure": "a calculated one from the Alexandria database"}, "ground_state": {"method": "r²SCAN+rVV10", "program": "our DFT code", "energy_above_hull_meV_per_atom": 106, "magnetic_order": "none"}, "notes_on_the_results": {"notes": ["The highest energy at which Ba 5p holds most of the states is −12.62 eV, with no empty range between that and the next filled states."]}, "run_times": {"this_property": ["Our DFT code, r²SCAN+rVV10 single point with density of states, 2 runs (26 atoms, 54 k-points, 280-point k-mesh for the density of states): 77 s to 1.7 min each on 16 vCPUs (AMD EPYC).", "Of these, the runs added for the analysis of the shells (methods run: r²SCAN+rVV10) used 27 vCPU-minutes.", "Of these, the runs added for the analysis of the band edges (methods run: r²SCAN+rVV10) used 21 vCPU-minutes.", "A calculation may also rest on runs that weren't added for it."]}}